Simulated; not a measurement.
{"formula": "K2CoPt2O6", "space_group": "C2/m", "property": "band gap", "method": {"name": "HSE06, without phonons or spin–orbit coupling, but for the values that name the coupling", "program": "dft", "known_error": "In our tests on 44 magnetic insulators of 3d metals, HSE06 missed the measured gap, mostly an edge of absorption, by 0.7 eV on average, and was usually too wide."}, "notes": ["The least direct gap is taken within one spin.", "HSE06's band edges were sought on its k-mesh, at points where the ground state's bands lie at or near their edges, and where its own levels pointed to a narrower gap. So a place that symmetry doesn't fix is usually taken from those bands, and is only rough.", "Excitations within a partly filled d shell can absorb light far below this gap.", "That is with the moments along c, and is only an estimate, since a magnet's band edges may be other states in the two methods.", "Coordinates of k are in the reciprocal axes of the conventional cell.", "The remaining notes are on the crystal's structure and ground state.", "r²SCAN+U can choose the wrong magnetic order, or give one to a crystal that really has none."], "caution": "The crystal's structure or ground state is in some doubt; see the notes after the results.", "values": {"band_gap_eV": 3.11, "gap_type": "indirect", "valence_top_at": "Γ", "conduction_bottom_at": "near k = (0.69, 0, −0.28)", "least_direct_gap_eV": 3.28, "least_direct_gap_at": "near k = (0.28, 1, 0.25)", "band_gap_with_spin_orbit_eV": 3.14, "sizes_of_the_largest_moments_within_atomic_spheres_μB": {"Co": 2.63}}, "structure": {"cell": {"a": 5.405, "b": 9.417, "c": 6.237, "beta": 106.33}, "sites": [["K", "4g", 0, 0.1645, 0], ["Co", "2c", 0, 0, 0.5], ["Pt", "4h", 0, 0.334, 0.5], ["O", "4i", 0.2889, 0, 0.3323], ["O", "8j", 0.2247, 0.1719, 0.6665]], "relaxed_in": "r²SCAN+U (U = 2.3 eV on Co)", "starting_structure": "a calculated one from the Alexandria database"}, "ground_state": {"method": "r²SCAN+U", "program": "dft", "energy_above_hull_meV_per_atom": 0, "band_gap_eV": 2.12, "band_gap_with_spin_orbit_eV": 2.15, "magnetic_order": "ferromagnetic", "kind_of_order_is_decided_in_this_method": false}, "notes_on_the_results": {"notes": ["Both edges belong to the minority spin.", "The gap with spin–orbit coupling is HSE06's, plus the 0.03 eV that the coupling adds to the gap in r²SCAN+U on this structure.", "The remaining notes are on the crystal's structure and ground state.", "The magnetic order is undecided, since the lowest states are too close to rank with confidence."]}, "run_times": {"this_property": ["HSE06 single point with band energies (11 atoms, 48 k-points, bands at 7 k-points, spin-polarised): 77 s on 16 vCPUs (Intel Xeon)."]}}